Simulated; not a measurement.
{"what": "the C 1s and Si 2p XPS lines at a defect", "defect": "a dangling bond on C, backed by three Si", "place": "0.9 Å into the 4H-SiC from interface 2, the C face, (000-1), of 4H-SiC under SiO₂", "stack": "SiO₂ on the polar faces of 4H-SiC (model 3)", "series": ["XPS lines: the dangling bonds of one stack, in a stack of SiO₂ on the polar faces of 4H-SiC (model 3)"], "model": "The clean cell has 280 atoms and is 11.1 × 11.1 Å in the plane. It repeats 15 Å of 4H-SiC and 12 Å of amorphous SiO₂, with no vacuum. In the plane the 4H-SiC has r²SCAN's lattice constant (a = 3.078 Å). The film is one small, fully bonded network of about 2.2 g/cm³, which stands in for the glass. Interface 1 has 11 Si–O bonds to the film, with one C adatom on a hollow between three Si (the H3 site). Interface 2 has six C–Si and three C–O bonds to the film. The cell is one of 48 networks that were annealed by switching bonds under a model of springs, with eight H atoms on chosen sorts of site. The learned potential PET-MAD relaxed the lowest, and r²SCAN chose among eight for a low energy, a clean gap, a small field in the channel and a usual density. The cell was aged until 47 anneals and pushes with PET-MAD proposed nothing that r²SCAN put 0.01 eV lower. r²SCAN then relaxed its atoms and its period. A real interface has many local structures, and this is only one.", "method": "XPS binding energies by ΔSCF in VASP 6.6.1, with plane waves to 420 eV and PAW potentials, in the screened hybrid HSE06, the meta-GGA r²SCAN and the GGA PBEsol, each self-consistent. A binding energy is the total energy with one core electron taken from one atom, less the ground state's, with the atoms held. The valence electrons relax about the hole. The hole is spherical and has no spin, and the other core electrons are frozen, so there are no multiplets, spin–orbit splittings, satellites or widths. The structures were relaxed beforehand in our DFT code's HSE06. The runs have the one k-point (¼, ¼, ¼). The electron leaves the cell, and the hole's periodic images are removed by this study's own solution of Komsa and Pasquarello's model, with the layers' calculated optical permittivities. That leaves a lone hole at its nearest interface, with the thick layer on each side going on for ever, and with any layer of under 8.5 Å between them as it is. No layer has free carriers. The defect has the lowest form that a search found near its site, from starts that were built by rule or proposed by learned potentials. It's named as it was built, and its bonds show what it became. Only a few of the added and near atoms have a hole. Most near ones were picked for a bond to an added atom or for the largest change of their potential in our DFT code, so they aren't typical. Each charge has the spin that a search for lower electronic states found in our DFT code, and keeps it with the hole. Of the charges that stayed at the defect, those given are up to three that HSE06 has lowest as the Fermi level crosses the gap of 4H-SiC, with the one at its top, and the neutral one of a bare O vacancy. None under −4 was tried, and those over +4 only for some impurities and added protons. The defect's own images are removed by that model too, with static permittivities, and its cell is lined up with the clean stack at the far atoms. The PAW files are C, H, O and Si_GW. VASP's warning from BRMIX comes once, as a charged cell's run starts from neutral atoms' densities, and is harmless there. Where mixing didn't settle, a run went on by direct minimisation, and any error from FEXCP is that first try's.", "known_errors": "Against measurements, this study's HSE06 values (r²SCAN's at metals) were off on average by 0.32 eV (28.4%) in 55 shifts of atoms at interfaces or defects (with the right sign in 50 of the 51 of 0.3 eV or more), 0.33 eV (12.1%) in 16 shifts between layers (with the right sign in 16 of the 16 of 0.3 eV or more) and 0.42 eV (42% of a typical shift of 1 eV) in 38 lines counted from another element's or from a metal's Fermi level. Our marks are 25% with nine right signs in ten for each of the first two groups, and 0.5 eV for the third. By those, the first misses. Without GeO₂'s values, whose miss led us to change Ge's PAW file, the first group was 0.29 eV (26.6%) off, and the first misses. 49 more measured values have no calculated one. A measured peak's assignment to a bonding is itself often inferred, and some were measured on another shell, as Ga's and Ge's 3d. Of the shifts in the first two groups, Si's 36 were 0.20 eV (10.8%) off. As a test of the frozen core, HSE06's shifts between gas molecules were set against all-electron ΔSCF in PySCF: C 1s was, on average over 6 shifts, 0.09 eV (2%) off, mostly too large; Si 2p was, on average over 5 shifts, 0.26 eV (12%) too large. In r²SCAN, a cell of twice the area moved six shifts in three clean stacks by up to 0.04 eV (4% of a shift of 1 eV), and a 4 × 4 mesh of k-points by up to 0.01. A shift between two layers includes this model's interface dipole. Its error can only be judged from the band offsets, which have the functional's own error too. In our DFT code's HSE06 its barrier for holes from 4H-SiC into amorphous SiO₂, at its (0001) face, is 0.30 eV (11%) under the median of 4 laboratories' measurements, which span 1.1 eV. Over this study's defects the size checks average 0.02, 0.03 and 0.07 eV at charges 0, ±1 and ±2 (about 9, 3 and 6% of the initial-state changes), though far-reaching forms have none. At ±3 and ±4, where few have one, the correction for the defect's images averages 0.4 eV (25%). No higher charge has one, so those are the least sure. ", "notes": ["An unpaired electron splits the lines of the atoms that it lies on, and the values are of the mean.", "No value is given where it wasn't run, as r²SCAN's hole had drawn electrons into an empty level. That is so in HSE06 for C5 in charge 0.", "No value is given where the hole pulls an empty level under the filled ones, and draws electrons into it, which sudden photoemission need not do. That is so in r²SCAN and PBEsol for C5 in charge 0, and in PBEsol for Si22 in charge 0."], "conventions": "A shift is positive where the binding energy is higher, and counts from a layer's mean line in the clean stack: C 1s and Si 2p from that of the 4H-SiC. A mean line is that of the layer's regular inner atoms, with their mean initial state and the mean screening of up to three of them. A shift's initial-state part is that of the core's Kohn–Sham level in the ground state, and its final-state part is the rest, which comes from how the hole is screened. Each binding energy is calculated as a difference from the same line in a gas, and put on an absolute scale by the measured C 1s at 290.91 eV in CH₄ (as given in Huang, J. Chem. Theory Comput., 20, 7990, 2024) and Si 2p at 107.3 eV in SiH₄ (as given in Ozaki, arXiv:1607.05544, 2016). A shift uses no measured value. The valence edge of 4H-SiC is its bulk's, at the layer's middle in the clean stack, in each functional's own bands, and a crystal's includes spin–orbit coupling. Its distance from this cell's last filled level is our DFT code's, with r²SCAN's for PBEsol. A measurement from the Fermi level is higher by that level's height over the edge. An IAO charge is an atom's charge in our DFT code's intrinsic atomic orbitals, in HSE06, without the hole. Atoms keep their numbers in the clean stack. A depth counts from the plane that divides two layers, which an interface's own atoms can lie on either side of. Interface 1 is the Si face, (0001), of 4H-SiC under SiO₂. Interface 2 is the C face, (000-1), of 4H-SiC under SiO₂. Added atoms follow the last. A change is an atom's binding energy with the defect, less its own in the clean stack. Places in Å count from the defect's centre, with z across the layers. A size check is what a cell of twice the area, relaxed again, would add to a line's initial-state part, going by the potential at that atom in our DFT code's HSE06. The values don't include it.", "mean_lines_of_the_clean_stack": [{"line": "Si 2p", "layer": "4H-SiC", "inner_atoms": 60, "of_which_a_hole_counts_in_the_mean": 1, "shift_eV": "the zero", "Si 2p binding energy from the valence edge of 4H-SiC, eV": {"HSE06": 99.23, "r²SCAN": 99.6, "PBEsol": 99.8}, "standard_deviation_of_their_initial_state_shifts_in_PBEsol_eV": 0.11, "slope_of_the_layer's_initial_state_shifts_along_z_in_PBEsol_eV_per_nm": -0.14, "part of the line that is screening by the other layers, in the continuum model, eV": 0.04}, {"line": "C 1s", "layer": "4H-SiC", "inner_atoms": 60, "of_which_a_hole_counts_in_the_mean": 1, "shift_eV": "the zero", "C 1s binding energy from the valence edge of 4H-SiC, eV": {"HSE06": 281.51, "r²SCAN": 281.83, "PBEsol": 282.28}, "standard_deviation_of_their_initial_state_shifts_in_PBEsol_eV": 0.09, "slope_of_the_layer's_initial_state_shifts_along_z_in_PBEsol_eV_per_nm": -0.14, "part of the line that is screening by the other layers, in the continuum model, eV": 0.04}, {"line": "Si 2p", "layer": "amorphous SiO₂", "inner_atoms": 13, "of_which_a_hole_counts_in_the_mean": 3, "shift_eV": {"HSE06": 2.88, "r²SCAN": 2.94, "PBEsol": 2.74}, "Si 2p binding energy from the valence edge of 4H-SiC, eV": {"HSE06": 102.11, "r²SCAN": 102.54, "PBEsol": 102.54}, "standard_deviation_of_their_initial_state_shifts_in_PBEsol_eV": 0.11, "slope_of_the_layer's_initial_state_shifts_along_z_in_PBEsol_eV_per_nm": 0.19, "part of the line that is screening by the other layers, in the continuum model, eV": -0.18}], "the_same_atoms_in_the_clean_stack": [{"atom": "C5", "place": "0.7 Å into the 4H-SiC from interface 2", "bonds_angstrom": {"H184": 1.098, "Si27": 1.872, "Si19": 1.876, "Si22": 1.881}, "iao_charge": -0.99, "C 1s shift, eV": {"HSE06": 0.4, "r²SCAN": 0.43, "PBEsol": 0.35}, "parts_of_PBEsol's_shift_eV": {"initial_state": -0.02, "final_state": 0.37}}, {"atom": "Si22", "place": "1.3 Å into the 4H-SiC from interface 2", "bonds_angstrom": {"C5": 1.881, "C37": 1.887, "C9": 1.891, "C6": 1.902}, "iao_charge": 1.06, "Si 2p shift, eV": {"HSE06": 0.21, "r²SCAN": 0.2, "PBEsol": 0.2}, "parts_of_PBEsol's_shift_eV": {"initial_state": 0.09, "final_state": 0.11}}], "with_the_defect": [{"charge": "0", "net_spin_moment_mu_B": 1, "hirshfeld_spins_in_dft's_HSE06": {"C5": 0.61}, "Fermi levels at which our DFT code's HSE06 has it lowest of the charges that stayed at the defect, in eV over the valence edge of 4H-SiC where that layer comes nearest, in a gap of 3.13 eV": [0.0, 1.72], "place": "0.9 Å into the 4H-SiC from interface 2", "atoms_with_a_hole": [{"atom": "C5", "which": "0.0 Å from the defect's centre", "place": "0.9 Å into the 4H-SiC from interface 2", "bonds_angstrom": {"Si27": 1.846, "Si19": 1.85, "Si22": 1.85}, "bond_angles_degrees": [115, 115, 116], "iao_charge": -0.82, "size_check_eV": -0.01}, {"atom": "Si22", "which": "1.8 Å from the defect's centre", "place": "1.3 Å into the 4H-SiC from interface 2", "bonds_angstrom": {"C5": 1.85, "C9": 1.886, "C37": 1.893, "C6": 1.896}, "iao_charge": 1.06, "Si 2p shift, eV": {"HSE06": 0.15, "r²SCAN": 0.12}, "change_eV": {"HSE06": -0.06, "r²SCAN": -0.08}, "size_check_eV": 0.0}], "near_atoms_angstrom": {"C5": [0.0, 0.0, 0.0], "Si27": [-0.42, -1.75, 0.41], "Si22": [1.72, 0.5, 0.45], "Si19": [-1.33, 1.23, 0.36], "C34": [-1.32, 1.23, 2.3], "C37": [1.7, 0.49, 2.34], "C42": [-0.44, -1.74, 2.34], "C9": [2.1, 2.24, -0.19], "C6": [3.0, -0.74, -0.19], "C12": [0.9, -2.98, -0.19], "C11": [-2.2, -2.21, -0.04], "C7": [-0.92, 2.97, -0.26], "C2": [-3.08, 0.65, -0.12], "Si50": [0.4, 1.73, 2.95], "O272": [1.62, -1.65, -2.56], "Si49": [1.27, -1.23, 2.98], "Si47": [-1.69, -0.48, 3.02]}, "PBEsol's initial-state changes of the near atoms' lines, with no hole, eV": {"C5 1s": 0.41, "Si27 2p": -0.05, "Si22 2p": -0.08, "Si19 2p": -0.03, "C34 1s": 0.07, "C37 1s": 0.04, "C42 1s": 0.05, "C9 1s": -0.01, "C6 1s": -0.01, "C12 1s": 0.0, "C11 1s": 0.01, "C7 1s": 0.0, "C2 1s": 0.02, "Si50 2p": 0.01, "O272 1s": -0.06, "Si49 2p": 0.01, "Si47 2p": 0.0}}, {"charge": "−1", "net_spin_moment_mu_B": 0, "Fermi levels at which our DFT code's HSE06 has it lowest of the charges that stayed at the defect, in eV over the valence edge of 4H-SiC where that layer comes nearest, in a gap of 3.13 eV": [1.73, 3.13], "place": "0.7 Å into the 4H-SiC from interface 2", "atoms_with_a_hole": [{"atom": "C5", "which": "0.0 Å from the defect's centre", "place": "0.7 Å into the 4H-SiC from interface 2", "bonds_angstrom": {"Si27": 1.796, "Si22": 1.796, "Si19": 1.798}, "bond_angles_degrees": [111, 111, 113], "iao_charge": -1.19, "C 1s shift, eV": {"HSE06": -2.05, "r²SCAN": -2.0, "PBEsol": -1.88}, "parts_of_PBEsol's_shift_eV": {"initial_state": -1.82, "final_state": -0.06}, "change_eV": {"HSE06": -2.45, "r²SCAN": -2.43, "PBEsol": -2.23}, "parts_of_PBEsol's_change_eV": {"initial_state": -1.8, "final_state": -0.43}, "size_check_eV": 0.01}, {"atom": "Si22", "which": "1.8 Å from the defect's centre", "place": "1.3 Å into the 4H-SiC from interface 2", "bonds_angstrom": {"C5": 1.796, "C9": 1.909, "C6": 1.922, "C37": 1.922}, "iao_charge": 1.05, "Si 2p shift, eV": {"HSE06": -0.8, "r²SCAN": -0.8, "PBEsol": -0.73}, "parts_of_PBEsol's_shift_eV": {"initial_state": -0.82, "final_state": 0.09}, "change_eV": {"HSE06": -1.01, "r²SCAN": -1.0, "PBEsol": -0.93}, "parts_of_PBEsol's_change_eV": {"initial_state": -0.91, "final_state": -0.02}, "size_check_eV": 0.0}], "near_atoms_angstrom": {"C5": [0.0, 0.0, 0.0], "Si27": [-0.41, -1.66, 0.53], "Si22": [1.63, 0.48, 0.58], "Si19": [-1.28, 1.17, 0.49], "C34": [-1.33, 1.24, 2.46], "C9": [2.09, 2.23, -0.03], "C37": [1.7, 0.49, 2.5], "C42": [-0.45, -1.74, 2.49], "C6": [2.99, -0.74, -0.03], "C12": [0.89, -2.97, -0.03], "C7": [-0.92, 2.96, -0.1], "C11": [-2.2, -2.2, 0.12], "C2": [-3.08, 0.65, 0.04], "O272": [1.65, -1.68, -2.44], "Si215": [2.8, -0.68, -1.88], "Si210": [1.98, 2.19, -1.87], "O274": [2.4, 0.76, -2.44]}, "PBEsol's initial-state changes of the near atoms' lines, with no hole, eV": {"C5 1s": -1.8, "Si27 2p": -0.87, "Si22 2p": -0.91, "Si19 2p": -0.86, "C34 1s": -0.6, "C9 1s": -0.56, "C37 1s": -0.61, "C42 1s": -0.6, "C6 1s": -0.56, "C12 1s": -0.55, "C7 1s": -0.53, "C11 1s": -0.54, "C2 1s": -0.53, "O272 1s": -0.62, "Si215 2p": -0.55, "Si210 2p": -0.52, "O274 1s": -0.6}}], "agreement_of_the_functionals_on_the_changes": {"margin": 0.1, "all methods": {"on_each_atom's_sign": {"agree": 2, "disagree": 0, "too_close_to_tell": 1}, "on_each_pair's_order": {"agree": 3, "disagree": 0}}, "r²SCAN against HSE06": {"on_each_atom's_sign": {"agree": 2, "disagree": 0, "too_close_to_tell": 1}, "on_each_pair's_order": {"agree": 3, "disagree": 0}, "mean_difference": 0.00333, "mean_absolute_difference_as_percent_of_the_mean_size": 1.4, "mean_absolute_difference_in_changes_between_atoms_as_percent_of_their_mean_size": 1.7}, "PBEsol against HSE06": {"on_each_atom's_sign": {"agree": 2, "disagree": 0}, "on_each_pair's_order": {"agree": 1, "disagree": 0}, "mean_difference": 0.15, "mean_absolute_difference_as_percent_of_the_mean_size": 8.7, "mean_absolute_difference_in_changes_between_atoms_as_percent_of_their_mean_size": 9.7}}, "median minutes for one hole on 32 CPUs, with each functional starting from the last one's orbitals": {"PBEsol": 3.3, "r²SCAN": 3.7, "HSE06": 18.4}, "run_times": ["single points of the ground state in VASP, in PBEsol, then r²SCAN, then HSE06, 3 runs (279 to 280 atoms): 1,579 to 2,880 s each on 32 vCPUs (AMD EPYC).", "single points with a core hole in VASP, in PBEsol, then r²SCAN, then HSE06, 10 runs (279 to 280 atoms): 1,102 to 3,775 s each on 32 vCPUs (AMD EPYC, Intel Xeon).", "single points with a core hole in VASP, in PBEsol, then r²SCAN (279 atoms): 1,041 s on 32 vCPUs (Intel Xeon)."]}